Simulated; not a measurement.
{"formula": "CdZnS2", "space_group": "P-4m2", "property": "point defect", "of": {"defect": "interstitial S"}, "method": {"name": "r²SCAN supercell at one k-point, searched from several starting structures in PBEsol, corrected for its size, and set against HSE06's band edges", "program": "VASP 6.6.1, with our DFT code for the band edges and the permittivity, and pydefect 0.10.1 for the correction", "known_error": "This sort of defect wasn't checked systematically, but donors' levels deeper than 0.1 eV were 0.4 eV from measured ones on average, and anion vacancies' 0.6 eV; formation energies were 0.5 eV off for Schottky and Frenkel pairs, nearly all in halides, and a like calculation of neutral oxygen vacancies was 0.8 eV off."}, "notes": ["Charges from +2 to −2 were calculated, in a supercell of 48 atoms whose images lie 10.5 Å apart. There, at one k-point, VASP relaxed 17 defect structures with PBEsol, and then, with r²SCAN, the best at each charge that the defect held. A relaxation stops, often at its first step in the second functional, once it is predicted to gain under 4 meV more in the first or 8 meV in the second, and that gain is counted. One that runs out of steps may have up to 50 meV left. The size correction (after Kumagai and Oba) uses a static permittivity of 8.8 to 9.1 by axis.", "The remaining notes are on the crystal's structure and ground state.", "The gap in r²SCAN is typically 20 to 30% too narrow, by our tests."], "values": {"host_band_gap_eV": 2.54, "stable_charges": [1, 0], "transition_levels": [{"charges": "+1/0", "above_valence_band_eV": 0.52, "below_conduction_band_eV": 2.02}], "formation_energy_with_fermi_level_at_valence_band_top_eV": {"+2": 1.29, "+1": 0.99, "0": 1.5, "-1": 4.31, "-2": 7.11}, "formation_energy_with_fermi_level_in_mid_gap_eV": 1.5, "growth_for_these_energies": {"favours_the_defect": "most", "chemical_potentials_from_elements_at_0_K_eV": {"S": 0.0}, "in_equilibrium_with": ["the phases into which the crystal would decompose, in its place", "elemental S"]}, "opposite_growth": {"chemical_potentials_from_elements_at_0_K_eV": {"S": -1.62}, "in_equilibrium_with": ["the phases into which the crystal would decompose, in its place", "elemental Cd", "solid ZnS from the Materials Project"], "adds_to_formation_energy_eV": 1.62}, "unpaired_electrons": {"+1": 1, "0": 0}, "capture_of_a_carrier": {"charge_before": 1, "captures": "electron", "zero_phonon_line_eV": 2.02, "relaxation_energy_eV": 0.4, "mean_phonon_energy_meV": 39, "huang_rhys_factor": 10.1, "classical_barrier_to_nonradiative_capture_eV": 1.68, "emission_peak_if_radiative_eV": 1.63, "emission_width_at_300_K_eV": 0.37}}, "structure": {"cell": {"a": 3.953, "c": 5.709}, "sites": [["Cd", "1a", 0, 0, 0], ["Zn", "1c", 0.5, 0.5, 0.5], ["S", "2g", 0, 0.5, 0.276]], "relaxed_in": "r²SCAN", "starting_structure": "a calculated one from the Materials Project"}, "ground_state": {"method": "r²SCAN", "program": "our DFT code", "energy_above_hull_meV_per_atom": 20, "magnetic_order": "none"}, "notes_on_the_results": {"notes": ["Aligned by the mean electrostatic potential, HSE06's valence-band top lies 0.42 eV below r²SCAN's, and its conduction-band bottom 0.20 eV above r²SCAN's, whose gap is 1.92 eV with the supercell's settings. Unless it is said below, a deep level stays put while those edges move, so its depth changes by that edge's shift.", "No negative state was found to be stable in the gap (though the crossing (0/−1) lies only 0.27 eV inside the conduction band).", "At a charge of 0, it has 1 S at 2.13 Å and 1 Zn at 2.26 Å, and one S atom has moved 1.1 Å away from it. At a charge of +1, with one unpaired electron and 79% of the atoms' spin on two S, it has 1 S at 2.02 Å and 1 Zn at 2.34 Å, and one S atom has moved 1.1 Å away from it.", "At a charge of −2 it or the atoms near it can rearrange, but the best such structure that was found misses being stable by 0.53 eV where it comes nearest: it has 2 Zn at 2.47 to 2.67 Å, 4 Cd at 2.60 to 2.65 Å and 3 S at 2.96 to 3.01 Å.", "These energies put the crystal 20 meV per atom above its competing phases, which is within the functional's error, so the chemical potentials are those at which those phases coexist.", "At a charge of +1 the defect can capture an electron from the conduction-band bottom, which frees 2.02 eV. The atoms then move, by 2.9 amu^½ Å in mass-weighted distance, and give 0.40 eV to phonons, so the emission peaks at 1.63 eV. Of that relaxation, 0.14 eV is the correction for the cell's size, mostly for the ions' polarisation beyond it. The motion and its forces are only those within the cell. By the forces that set off that motion, the phonons' mean energy is 39 meV, and so the Huang–Rhys factor is 10. That makes the band 0.29 eV wide at half its height in the cold, and 0.37 eV at 300 K. The two states' parabolas cross 1.7 eV up, which is the classical barrier to capture without light. Any error in HSE06's gap passes into these energies. Stiff modes rule the phonons' mean energy, so the Huang–Rhys factor is a lower bound. In our tests in GaN, this method's emission peaks were 0.15 to 0.9 eV too low.", "Each charge's spin was chosen in PBEsol, at a k-point that splits degenerate levels, so a higher one may be the true one. Only a few of its possible places were calculated, so a lower one may have been missed. Only the nearest neighbours are listed, so longer bonds may be left out. HSE06 often makes so wide a gap too narrow, by a few tenths of an eV or, in the widest, by over 2 eV, so levels may lie further from one edge or both than is given, and one just inside the true gap may be missed. The edges' error also passes into the formation energies of charged states, and of those with a shallow or localised carrier.", "The remaining notes are on the crystal's structure and ground state.", "Another structure of this formula, one built by analogy in space group I-42d, lies 12 meV per atom below the crystal."]}, "run_times": {"this_property": ["Our DFT code, r²SCAN single point (4 atoms, 96 k-points): 2 s on 4 vCPUs (Intel Xeon).", "Our DFT code, HSE06 single point (4 atoms, 108 k-points): 6 s on 16 vCPUs (Intel Xeon).", "Our DFT code, r²SCAN single point with band energies (4 atoms, 216 k-points, bands at 4 k-points): 4 s on 4 vCPUs (Intel Xeon).", "Our DFT code, r²SCAN DFPT Γ-point phonons, permittivity and Born charges with their ground state (4 atoms, 150 k-points, 600-point k-mesh for the field's response in a reduced basis): 1.7 min on 4 vCPUs (Intel Xeon).", "pydefect, finite-size charge corrections, 17 runs: 2 to 4 s each on 4 vCPUs, summing to 46 s.", "Its runs, timed or not, include those on the perfect crystal, and any on an element, but not those behind its hull of competing phases."]}}